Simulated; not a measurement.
{"formula": "Na2Pb3ThSe6", "space_group": "C2/m", "property": "electric field gradients and quadrupole couplings", "method": {"name": "r²SCAN+rVV10", "program": "dft", "known_error": "In our tests on 74 crystals, 83 quadrupole couplings of various elements lay typically 10% from the measured ones, and within 25% four times in five, though small ones can be far off."}, "notes": ["The gradients are for atoms at rest. Vzz is the tensor's principal value of largest size. A coupling is the size of eQVzz/h, for the isotope's tabulated quadrupole moment Q (Stone, IAEA, INDC(NDS)-0833, 2021). A site's number counts its element's sites in the structure's order.", "Spin–orbit coupling is left out, which can move the gradients at and beside Pb and Th. In our tests it moved some heavy elements' by next to nothing, and Bi's in Bi₂Se₃ by over half.", "The remaining notes are on the crystal's structure and ground state.", "The gap in r²SCAN+rVV10 is typically 20 to 30% too narrow, by our tests.", "With spin–orbit coupling a gap in r²SCAN+rVV10 is usually too narrow, so it needn't be nearer the real one than the gap without."], "values": {"sites": {"Na": {"Vzz_1e21_V_per_m2": -0.142, "asymmetry": 0.48, "Vzz_axis": "at 12° to its shortest bond (to Se)", "isotope": "23Na", "quadrupole_coupling_size_MHz": 0.357, "highest_NQR_line_MHz": 0.185}, "Pb1": {"Vzz_1e21_V_per_m2": 15.2, "asymmetry": 0.07}, "Pb2": {"Vzz_1e21_V_per_m2": -5.74, "asymmetry": 0.29}, "Th": {"Vzz_1e21_V_per_m2": 6.43, "asymmetry": 0.75, "isotope": "229Th", "quadrupole_coupling_size_MHz": 484, "highest_NQR_line_MHz": 133}, "Se1": {"Vzz_1e21_V_per_m2": -3.48, "asymmetry": 0.58}, "Se2": {"Vzz_1e21_V_per_m2": -3.92, "asymmetry": 0.43}}}, "structure": {"cell": {"a": 7.393, "b": 12.782, "c": 7.5, "beta": 108.84}, "sites": [["Na", "4g", 0, 0.1673, 0], ["Pb", "2c", 0, 0, 0.5], ["Pb", "4h", 0, 0.3339, 0.5], ["Th", "2b", 0, 0.5, 0], ["Se", "4i", 0.261, 0, 0.2454], ["Se", "8j", 0.24, 0.3402, 0.2363]], "relaxed_in": "r²SCAN+rVV10", "starting_structure": "a calculated one from the Alexandria database"}, "ground_state": {"method": "r²SCAN+rVV10", "program": "dft", "energy_above_hull_meV_per_atom": 11, "magnetic_order": "none"}, "notes_on_the_results": {"notes": ["We haven't compared a gradient at Pb1, Pb2 and Th with measurement, so the known error doesn't cover it."]}, "run_times": {"this_property": ["r²SCAN+rVV10 single point with electric field gradients (12 atoms, 5×5×5 k-mesh): 10 s on 16 vCPUs (Intel Xeon)."]}}